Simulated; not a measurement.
{"material": "amorphous InGaZnO₄", "defect": "interstitial K", "method": "These results are calculated by density functional theory, in the hybrid HSE06 unless a key names another functional. The film is modelled by 6 periodic cells, with no surface, which were chosen from 8 for a low energy and a wide gap. First the learned potential PET-MAD-S 1.6 quenched them from the melt at about 60 K/ps, with springs to keep hot anions from pairing. r²SCAN then aged each by keeping whichever of over 100 local disturbances lowered it, and r²SCAN+rVV10 relaxed it to zero stress. Plain r²SCAN then relaxed its atoms once more. Each site is a random hollow of a cell. The film only relaxes about the defect, and isn't melted or annealed with it, so an impurity that was there during growth may be bonded otherwise. The search can move the defect by a bond or more, and to another place at each charge. Our plane-wave PAW DFT code relaxed each charge at fixed volume and spin, first in r²SCAN (500 eV) from distorted starts and from the neighbouring charges' structures, and then in HSE06 (450 eV) from the best of those, at the k-point (¼, ¼, ¼), with Γ too for the band edges. Spin–orbit coupling and zero-point motion are left out. Charged cells have Kumagai and Oba's correction, and vertical levels that of Gake et al., both in our own code, with the film's dielectric constants from perturbation theory in r²SCAN, at Γ in one to three of its cells.", "known_error": "In our tests, mostly on vacancies, H and main-group guests in oxides and nitrides, a site's thermodynamic level in HSE06 moved by 0.05 eV in VASP at the same structures (root mean square), by 0.2 in a cell four times as large, and by 0.2 with 60% more starts, which moved a mean of six sites by 0.1. Most hardly moved, and a few by 1 eV or more. Those starts moved HSE06's vertical levels by 0.4 eV, and formation energies in both HSE06 and r²SCAN by 0.2, apart from two sites in Si₃N₄. Where we compared them, HSE06's gaps of such cells lay from about 1.5 eV under measured ones (SiO₂ and AlN) to about 1 over (Nb₂O₅), so whether a level near an edge is in a real film's gap isn't settled.", "check_against_measurements": "In HSE06, eleven vertical levels in amorphous oxides were 0.9 eV from measured absorption, photoemission and detrapping energies (root mean square), which misses our bar of 0.6, though an absorption also has the attraction that these leave out. The error in a change was 1.2 eV, against 2.1 for predicting none. HSE06's thermodynamic levels in two silicate glasses failed against redox potentials in melts: under 80% of pairs were in order, and changes were worse than predicting none. A melt compensates each charge and these cells don't, and the errors follow the defect's charge, by about 1 eV for each unit.", "definitions": "A level is the Fermi level at which two relaxed charges are equal in energy, whatever barrier lies between them. A vertical level keeps the atoms of its first charge, and has no attraction between electron and hole. Each method's edges are its own highest filled and lowest empty levels of the same cell with nothing added. They can be tail states, and they and the film's own traps can lie on the miscoordinated atoms that a fast quench leaves. U is the level at which a charge gains an electron less that at which it loses one. It is given only at sites where every carrier is on or beside the defect, and the spin on the K changes in both steps with no bond between anions made or broken, so its mean needn't be the difference of the mean levels. A carrier counts as spread if under about half of it lies in a sphere of 15 atoms' volume. So small a cell can't hold a shallow, hydrogen-like state. A state with no unpaired electron is spin-restricted. Each method has its own state of each charge, which is the lowest that it found, except that one with a spread carrier has to be 0.7 eV lower to count, and one with a carrier trapped elsewhere 0.5 eV. Charges that weren't tried can be lower, as the film itself can trap further carriers. A bond is any contact within 0.45 Å of the covalent radii's sum that no third atom bridges at over 80°. Formation energies have the Fermi level at the method's own valence edge, and exchange atoms with bcc K. They leave out what the glass itself gained, where undoing the defect shows a gain. If the K held all the change, its formal valence would be the charge. An atom's spin or share is that in its Voronoi cell.", "charges_tried": ["+1", "0"], "site": "6 of 6", "place_angstrom": [6.05, 6.16, 10.18], "the_host_cells_atoms_by_number_of_bonds_in_r2scan": {"Ga": {"4": 10, "5": 4, "6": 1}, "In": {"5": 8, "6": 7}, "O": {"3": 29, "4": 31}, "Zn": {"3": 1, "4": 10, "5": 4}}, "structure_before_relaxing_made_from_the_r2scan_host": {"lattice_angstrom": [[10.852, 0.009, 0.116], [0.005, 11.096, 0.023], [0.115, 0.02, 10.898]], "positions_angstrom": {"Ga1": [1.98, 8.16, 0.97], "Ga2": [5.51, 4.21, 3.62], "Ga3": [10.78, 1.68, 2.45], "Ga4": [3.16, 4.22, 8.77], "Ga5": [2.85, 0.72, 4.8], "Ga6": [7.01, 8.14, 6.9], "Ga7": [9.15, 3.21, 10.74], "Ga8": [-0.01, 5.17, 2.72], "Ga9": [3.76, 7.09, 9.47], "Ga10": [5.55, 5.18, 7.57], "Ga11": [4.86, 7.73, 2.02], "Ga12": [4.9, 6.99, 5.09], "Ga13": [1.64, 10.48, 9.37], "Ga14": [3.97, 1.52, 7.95], "Ga15": [0.06, 2.41, 5.04], "In16": [0.74, 5.44, 10.12], "In17": [9.33, 0.13, 10.84], "In18": [3.83, 9.48, 6.91], "In19": [6.89, 8.58, 10.39], "In20": [1.81, 6.89, 6.87], "In21": [9.7, 8.4, 8.48], "In22": [9.42, 7.43, 0.89], "In23": [0.25, 2.29, 8.01], "In24": [10.63, 9.72, 3.07], "In25": [7.03, 9.74, 2.78], "In26": [8.84, 0.07, 5.67], "In27": [7.78, 1.88, 2.81], "In28": [2.65, 11.22, 1.82], "In29": [6.36, 1.34, 10.68], "In30": [6.59, 5.05, 0.94], "O31": [7.24, 0.03, 4.24], "O32": [2.4, 2.44, 8.46], "O33": [6.36, 2.83, 1.26], "O34": [9.89, 6.07, 4.13], "O35": [5.69, 9.21, 1.35], "O36": [6.45, 10.56, 9.72], "O37": [4.61, 5.48, 9.2], "O38": [4.25, 0.77, 0.54], "O39": [7.52, 0.29, 1.38], "O40": [4.84, 8.38, 10.06], "O41": [3.23, 7.75, 5.34], "O42": [2.32, 6.85, 10.66], "O43": [8.4, 1.73, 9.76], "O44": [2.53, 4.11, 10.57], "O45": [-0.14, 0.96, 6.41], "O46": [4.26, 1.05, 6.19], "O47": [8.71, 8.5, 2.8], "O48": [10.74, 3.49, 9.83], "O49": [7.59, 7.55, 8.59], "O50": [2.96, 8.03, 8.11], "O51": [9.97, 6.67, 9.68], "O52": [7.92, 4.44, 10.33], "O53": [2.38, 10.36, 5.8], "O54": [7.41, 1.24, 6.77], "O55": [4.79, 6.08, 1.21], "O56": [9.07, 9.21, 10.45], "O57": [1.63, 5.49, 5.31], "O58": [1.62, 2.02, 1.53], "O59": [10.26, 9.62, 5.09], "O60": [10.41, 0.04, 1.59], "O61": [4.02, 0.57, 3.37], "O62": [1.85, 5.41, 2.53], "O63": [0.33, 8.14, 1.71], "O64": [2.05, 2.44, 4.96], "O65": [2.31, 9.88, 11.06], "O66": [9.35, 2.55, 1.52], "O67": [4.03, 3.65, 2.54], "O68": [5.84, 9.59, 6.77], "O69": [3.09, 8.12, 2.42], "O70": [3.36, 10.88, 8.65], "O71": [6.24, 2.58, 4.07], "O72": [5.53, 6.85, 6.8], "O73": [7.85, 7.39, 5.49], "O74": [10.42, 3.55, 6.54], "O75": [10.58, 7.14, 6.85], "O76": [5.79, 7.75, 3.66], "O77": [4.19, 3.95, 7.16], "O78": [1.3, 11.23, 3.43], "O79": [8.48, 9.68, 7.24], "O80": [10.24, 5.44, 1.14], "O81": [9.61, 1.44, 4.08], "O82": [7.25, 4.56, 7.67], "O83": [7.41, 6.98, 0.69], "O84": [0.5, 0.83, 9.68], "O85": [4.46, 5.23, 4.71], "O86": [0.61, 9.52, 8.22], "O87": [7.01, 5.08, 3.0], "O88": [1.76, 5.32, 8.25], "O89": [5.48, 2.07, 8.86], "O90": [0.21, 3.41, 3.37], "Zn91": [6.93, 10.81, 7.91], "Zn92": [4.45, 10.25, 10.31], "Zn93": [3.23, 5.01, 1.14], "Zn94": [7.74, 6.73, 3.68], "Zn95": [10.51, 5.32, 5.87], "Zn96": [1.59, 2.38, 10.54], "Zn97": [7.19, 2.69, 8.01], "Zn98": [9.67, 7.8, 5.23], "Zn99": [2.2, 3.36, 3.05], "Zn100": [2.99, 4.13, 5.66], "Zn101": [5.96, 1.13, 5.34], "Zn102": [0.63, 10.22, 6.4], "Zn103": [4.82, 1.91, 2.2], "Zn104": [8.26, 5.74, 8.96], "Zn105": [2.43, 6.71, 3.83], "K106": [6.05, 6.16, 10.18]}}, "gap_in_hse06_ev": 2.77, "gap_in_r2scan_ev": 1.54, "levels": [{"charges": "+1/0", "above_valence_edge_in_hse06_ev": null, "below_conduction_edge_in_hse06_ev": null, "notes_on_hse06": ["Here there is no value, as a carrier is spread over the cell at charge 0."]}], "states_in_hse06": [{"charge": "+1", "unpaired_electrons": 0, "lowest_of_the_charges_tried_at_fermi_levels": "throughout the gap", "formation_energy_in_r2scan_ev": -2.36, "correction_included_in_hse06_ev": 0.38, "bonds_of_the_added_K": "O at 2.50, O at 2.56, O at 2.57, O at 2.59, O at 2.81, O at 2.94, O at 2.99 Å", "unpaired_electrons_tried_in_either_method": [0], "starts": {"HSE06": 1, "r²SCAN": 6}, "largest_force_ev_per_angstrom": 0.038, "relaxed_positions_of_atoms_that_moved_over_0.15_angstrom": {"Ga2": [5.81, 4.17, 4.09], "Ga4": [2.86, 4.29, 8.5], "Ga5": [2.78, 0.55, 4.69], "Ga6": [7.02, 8.29, 6.97], "Ga9": [3.67, 7.21, 9.28], "Ga10": [5.41, 5.28, 7.28], "Ga11": [4.92, 7.62, 1.92], "Ga12": [5.04, 7.14, 5.13], "Ga14": [3.93, 1.67, 7.85], "In16": [0.58, 5.46, 10.02], "In18": [3.89, 9.7, 6.94], "In20": [1.9, 6.94, 6.67], "In27": [7.85, 1.74, 2.89], "In28": [2.77, 11.32, 1.72], "In29": [6.41, 1.11, 10.88], "In30": [6.79, 5.03, 1.24], "O33": [6.28, 2.72, 1.46], "O37": [4.31, 5.55, 8.84], "O39": [7.59, 0.18, 1.46], "O41": [3.28, 7.63, 5.14], "O42": [2.24, 6.93, 10.54], "O43": [8.34, 1.6, 9.9], "O44": [2.4, 4.24, 10.44], "O50": [2.9, 8.17, 7.95], "O51": [9.82, 6.63, 9.67], "O52": [7.74, 4.35, 10.41], "O53": [2.36, 10.19, 5.74], "O55": [4.83, 5.86, 1.25], "O57": [1.81, 5.36, 5.26], "O64": [1.97, 2.24, 4.9], "O67": [4.06, 3.66, 3.51], "O68": [5.89, 9.8, 6.73], "O69": [3.13, 7.91, 2.23], "O71": [6.43, 2.46, 4.25], "O72": [5.44, 7.18, 6.93], "O77": [4.07, 3.69, 7.14], "O78": [1.49, 11.03, 3.31], "O82": [7.04, 4.61, 7.73], "O85": [5.15, 5.27, 5.36], "O87": [7.18, 5.02, 3.23], "O88": [1.51, 5.42, 8.1], "O89": [5.52, 1.87, 8.82], "Zn91": [6.99, 10.92, 8.02], "Zn93": [2.96, 5.5, 0.9], "Zn94": [7.86, 6.74, 3.77], "Zn95": [10.67, 5.29, 5.9], "Zn97": [7.0, 2.74, 7.86], "Zn100": [3.1, 3.87, 5.43], "Zn101": [5.97, 0.87, 5.43], "Zn103": [4.94, 2.05, 2.72], "Zn104": [8.05, 5.73, 9.05], "K106": [4.89, 3.63, 10.47]}}, {"charge": "0", "unpaired_electrons": 1, "carriers": "some spread over the cell", "bonds_of_the_added_K": "O at 2.50, O at 2.55, O at 2.58, O at 2.59, O at 2.83, O at 2.94, O at 2.97 Å", "atoms_with_most_spin": [{"atom": "In23", "spin": 0.03, "from_the_added_atom_angstrom": 5.5, "bonds": "O at 2.08, O at 2.12, O at 2.12, O at 2.21, O at 2.23 Å"}], "unpaired_electrons_tried_in_either_method": [1], "starts": {"HSE06": 3, "r²SCAN": 12}, "largest_force_ev_per_angstrom": 0.031, "relaxed_positions_of_atoms_that_moved_over_0.15_angstrom": {"Ga2": [5.81, 4.18, 4.1], "Ga4": [2.87, 4.29, 8.51], "Ga5": [2.79, 0.55, 4.7], "Ga6": [7.02, 8.29, 6.97], "Ga9": [3.67, 7.2, 9.29], "Ga10": [5.41, 5.28, 7.28], "Ga11": [4.92, 7.62, 1.92], "Ga12": [5.04, 7.14, 5.13], "Ga14": [3.94, 1.66, 7.85], "In16": [0.58, 5.46, 10.03], "In18": [3.9, 9.69, 6.95], "In20": [1.9, 6.94, 6.68], "In27": [7.86, 1.74, 2.9], "In28": [2.77, 11.32, 1.73], "In29": [6.42, 1.11, 10.88], "In30": [6.78, 5.03, 1.24], "O33": [6.28, 2.72, 1.47], "O37": [4.32, 5.55, 8.84], "O39": [7.6, 0.19, 1.46], "O40": [4.75, 8.32, 10.16], "O41": [3.28, 7.63, 5.15], "O42": [2.24, 6.92, 10.54], "O43": [8.34, 1.61, 9.89], "O44": [2.41, 4.23, 10.45], "O50": [2.91, 8.17, 7.96], "O51": [9.81, 6.62, 9.67], "O52": [7.73, 4.36, 10.41], "O53": [2.37, 10.19, 5.74], "O55": [4.83, 5.87, 1.26], "O57": [1.81, 5.36, 5.25], "O64": [1.98, 2.25, 4.9], "O67": [4.07, 3.66, 3.51], "O68": [5.9, 9.8, 6.73], "O69": [3.13, 7.92, 2.24], "O71": [6.44, 2.47, 4.27], "O72": [5.44, 7.19, 6.94], "O77": [4.08, 3.7, 7.14], "O78": [1.5, 11.04, 3.32], "O82": [7.05, 4.61, 7.72], "O85": [5.15, 5.28, 5.36], "O87": [7.19, 5.02, 3.23], "O88": [1.52, 5.42, 8.11], "O89": [5.52, 1.86, 8.81], "Zn91": [7.0, 10.93, 8.02], "Zn93": [2.96, 5.5, 0.9], "Zn95": [10.66, 5.29, 5.9], "Zn97": [7.02, 2.74, 7.88], "Zn100": [3.1, 3.88, 5.43], "Zn101": [5.98, 0.88, 5.44], "Zn103": [4.95, 2.05, 2.73], "Zn104": [8.06, 5.72, 9.04], "K106": [4.89, 3.62, 10.47]}}]}